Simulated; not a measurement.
{"material": "amorphous SiO₂/largely crystalline HfO₂ with an oxide layer of 50% Ga and 50% Ti", "family": "dipole layers between amorphous silica and largely crystalline hafnia", "design": {"dopant": "Ga", "codopant": "Ti", "share": 50}, "added_cations_1e14_per_cm2": {"Ga": 3.63, "Ti": 3.63}, "method": "Learned potentials made this structure. NEP89 quenched the two films, and PET-MAD relaxed them, and then, with every mass set to 25 u, melted the middle of the stack at 5000 K, held it at 3200 K for 4.5 ps, cooled it to 1400 K in 9 ps and then to 100 K, and relaxed it. r²SCAN at 500 eV (PAW, Γ point, dipole correction) then relaxed it for up to 12 steps, towards 0.12 eV/Å. Atoms tagged 0 stayed where the potentials put them, and those tagged 2 moved as one body. The undoped stacks' and crystalline oxides' values were calculated beforehand in the DFT code, with the same PAW files. A threshold shift is the vacuum step of a blank, which is the same stack with a layer of HfO₂, less this stack's.", "check_against_measurements": "This method missed its check: for six elements, differences between mean shifts were 0.32 V off, where 0.25 was allowed and predicting no change gives 0.44. That supports a large change's direction, and not its size. The other quantities are unchecked. No measured shift was compared for Ga. Measured with Ti alone, in other stacks: about +0.25 V for 1 nm of its oxide (Maeng et al., Applied Physics Letters 96, 082905, 2010).", "limits": "There is no silicon channel, gate metal or fixed charge, and the layer was put at the interface by hand. The potentials have no explicit long-range electrostatics. PET-MAD's energies favour large dipoles more than r²SCAN's do, so it probably exaggerates differences between layers. The slab's free faces can set its gap. The melt's height is fixed by an assumed volume for each oxide, which the added thickness mostly repeats.", "note": "This is one small glass. Its step scatters from glass to glass by 0.6 to 1.2 V, depending on the layer, so only the mean of many is a prediction. A state's shares are as the DFT code divides it among the atoms, and another division would give other shares.", "zero_of_the_shifts": "The blank only adds HfO₂ to HfO₂, which should shift nothing, yet its vacuum step lies 0.26 ± 0.05 V from that of the stack with no layer, for an unknown cause. So the zero of these shifts is unsure by about that much, and those from the blank were mostly more negative than the measured ones.", "threshold_shift_of_all_cells_V": {"mean": 0.102, "standard_error": 0.063, "cells": 127, "mean_from_the_stack_with_no_layer": 0.364}, "r2SCAN": {"vacuum_step_hafnia_less_silica_eV": -1.669, "slab_gap_eV": 3.348, "highest_filled_state_shares": {"O": 0.95, "Si": 0.0, "Hf": 0.05, "Ga": 0.0, "Ti": 0.0}, "lowest_empty_state_shares": {"O": 0.2, "Si": 0.0, "Hf": 0.04, "Ga": 0.0, "Ti": 0.75}, "threshold_shift_V": 0.207, "largest_force_left_eV_per_angstrom": 0.064, "dopants": {"Ga": {"effective_coordination_number": 3.89, "oxygen_bond_angstrom": 1.84, "share_of_its_oxygens_on_Si": 0.38, "share_of_its_oxygens_on_Hf": 0.69}, "Ti": {"effective_coordination_number": 4.39, "oxygen_bond_angstrom": 1.863, "share_of_its_oxygens_on_Si": 0.39, "share_of_its_oxygens_on_Hf": 0.61}}, "Si_O_Si_bridges": 40, "oxygens_on_one_Si": 16, "O_O_bonds": 0}, "structure_from_the_learned_potentials": {"cell_angstrom": [10.5, 10.5, 29.0], "elements": "O Si O O O O O O O O O O O Si Si Si O O Si Si O O O O Si Si O Si Si O Si O Si O O O O Si O Si Si O O O Si O O O O O Si O O O O O O O Si O Si O Si O O Si Si Si Si O O O Hf O O Hf Hf O O O O O O O O O O O O Hf O O O Hf O Hf O O O O O O Hf O Hf O O Hf Hf Hf O O Hf O O O Hf Hf O O O O Hf O Hf Hf O Hf O Hf O Hf O O Hf Hf O O O Hf O O O Hf O O O Ga O O Ti O O O O Ga Ti O Ti O O Ga O O Ti Ga", "tags": "0110011100010000110011011111000110010011100000101001011000011110001100111112112222211121222111121121222111221121222211221121212211222112221112121111111111111111111111", "positions_angstrom": [[9.02, 7.674, 6.246], [6.685, 10.113, 15.055], [3.09, 5.614, 10.748], [6.569, 7.898, 8.856], [5.704, 0.952, 7.898], [3.502, 8.072, 10.54], [7.682, 9.138, 15.886], [2.824, 1.767, 9.686], [7.184, 9.766, 6.308], [5.627, 4.313, 5.68], [6.888, 3.154, 7.564], [0.523, 3.965, 12.485], [9.786, 10.264, 6.206], [10.114, 6.482, 6.584], [3.222, 9.884, 6.526], [6.782, 3.162, 5.936], [10.249, 8.844, 12.6], [2.9, 9.272, 12.845], [4.653, 4.762, 6.946], [9.652, 3.538, 6.22], [5.676, 6.093, 10.571], [0.947, 7.285, 10.764], [3.261, 10.345, 8.078], [5.396, 2.407, 9.973], [9.03, 8.606, 16.617], [2.384, 6.954, 10.126], [1.859, 10.0, 10.442], [10.074, 7.627, 11.567], [9.175, 4.836, 8.842], [6.327, 1.685, 5.446], [5.993, 0.391, 6.374], [7.332, 9.941, 10.741], [3.184, 9.476, 11.269], [0.166, 2.249, 6.079], [3.303, 5.57, 6.521], [1.567, 3.451, 14.771], [5.41, 5.811, 7.911], [2.508, 6.942, 6.938], [6.484, 1.585, 12.473], [4.116, 1.616, 10.648], [7.83, 8.766, 9.626], [2.224, 7.022, 8.531], [3.272, 8.268, 6.446], [9.987, 6.098, 8.176], [8.67, 9.215, 6.736], [1.891, 0.118, 5.905], [8.829, 7.875, 10.531], [4.352, 3.371, 7.782], [8.746, 0.688, 12.822], [10.084, 5.055, 5.774], [0.534, 0.724, 6.608], [9.862, 4.489, 10.241], [1.067, 7.062, 6.226], [0.976, 1.38, 12.916], [4.908, 4.4, 12.415], [8.748, 9.251, 8.358], [8.274, 3.358, 5.364], [9.363, 3.619, 7.804], [5.638, 2.512, 8.371], [3.775, 2.135, 12.13], [7.295, 0.114, 12.234], [4.306, 6.8, 12.845], [9.71, 4.669, 11.84], [4.597, 10.316, 5.806], [0.81, 0.624, 8.238], [6.348, 6.304, 9.111], [0.666, 2.794, 13.578], [4.49, 5.746, 11.616], [2.168, 0.381, 9.128], [7.698, 5.417, 9.106], [4.39, 0.015, 10.898], [9.642, 6.226, 12.298], [8.015, 2.53, 13.699], [8.101, 0.821, 19.276], [9.868, 2.132, 17.252], [2.045, 0.712, 23.203], [10.38, 4.065, 16.318], [1.312, 5.582, 16.338], [3.794, 7.11, 23.634], [3.794, 9.917, 23.575], [7.293, 9.919, 23.583], [7.296, 1.861, 23.633], [3.795, 4.668, 23.58], [10.267, 6.136, 19.747], [5.389, 9.568, 18.236], [3.869, 8.531, 20.067], [9.035, 4.714, 21.627], [2.145, 7.343, 18.528], [9.044, 7.436, 21.819], [9.044, 0.714, 23.205], [5.543, 9.962, 21.622], [2.626, 9.775, 17.337], [3.229, 7.623, 15.647], [5.445, 0.561, 19.477], [9.19, 4.429, 17.988], [2.045, 5.962, 23.207], [0.304, 8.815, 20.01], [7.33, 3.322, 19.99], [9.034, 9.963, 21.621], [0.401, 0.198, 15.262], [7.293, 4.67, 23.588], [5.544, 4.714, 21.626], [5.546, 0.713, 23.207], [6.924, 6.049, 19.432], [5.526, 7.589, 19.245], [3.917, 3.259, 20.0], [3.795, 1.858, 23.633], [0.296, 3.299, 22.107], [1.617, 5.934, 19.848], [5.657, 4.306, 19.281], [2.042, 4.71, 21.625], [8.648, 7.735, 17.966], [3.797, 8.548, 22.104], [2.046, 2.184, 21.815], [5.545, 7.435, 21.822], [2.042, 9.959, 21.62], [3.163, 6.024, 17.261], [8.964, 9.528, 19.445], [0.293, 9.918, 23.573], [0.296, 7.11, 23.633], [6.506, 3.556, 14.462], [4.875, 7.342, 17.344], [0.295, 8.547, 22.103], [5.133, 9.846, 15.47], [7.295, 3.304, 22.11], [9.05, 2.637, 19.14], [7.296, 7.112, 23.635], [3.796, 3.299, 22.107], [4.291, 5.854, 19.198], [5.83, 2.903, 16.307], [0.297, 1.859, 23.632], [9.044, 5.964, 23.21], [5.547, 2.186, 21.821], [7.212, 8.702, 20.007], [2.146, 9.491, 19.325], [5.546, 5.963, 23.211], [9.045, 2.187, 21.819], [0.294, 4.668, 23.578], [0.34, 3.023, 19.994], [2.195, 2.419, 19.207], [2.047, 2.104, 17.157], [2.045, 7.433, 21.817], [9.811, 2.701, 14.564], [7.294, 8.553, 22.107], [5.52, 1.962, 18.108], [7.04, 1.197, 15.341], [2.034, 4.513, 18.552], [2.931, 2.982, 15.818], [9.704, 9.858, 17.483], [9.477, 5.258, 15.154], [0.555, 0.697, 16.955], [6.481, 4.296, 17.459], [6.752, 9.689, 13.455], [10.077, 8.037, 15.591], [1.532, 6.792, 13.666], [0.304, 6.524, 14.976], [3.035, 7.666, 13.789], [8.419, 3.844, 12.327], [4.164, 8.994, 16.718], [4.045, 4.235, 16.57], [3.476, 0.709, 19.601], [10.479, 10.431, 13.42], [0.959, 0.666, 18.948], [4.312, 2.269, 14.863], [5.051, 2.808, 13.197], [8.683, 6.027, 18.845]]}, "structure_after_r2SCAN": {"cell_angstrom": [10.5, 10.5, 29.0], "elements": "O Si O O O O O O O O O O O Si Si Si O O Si Si O O O O Si Si O Si Si O Si O Si O O O O Si O Si Si O O O Si O O O O O Si O O O O O O O Si O Si O Si O O Si Si Si Si O O O Hf O O Hf Hf O O O O O O O O O O O O Hf O O O Hf O Hf O O O O O O Hf O Hf O O Hf Hf Hf O O Hf O O O Hf Hf O O O O Hf O Hf Hf O Hf O Hf O Hf O O Hf Hf O O O Hf O O O Hf O O O Ga O O Ti O O O O Ga Ti O Ti O O Ga O O Ti Ga", "tags": "0110011100010000110011011111000110010011100000101001011000011110001100111112112222211121222111121121222111221121222211221121212211222112221112121111111111111111111111", "positions_angstrom": [[9.02, 7.674, 6.246], [6.856, 9.882, 14.94], [3.144, 5.54, 10.722], [6.569, 7.898, 8.856], [5.704, 0.952, 7.898], [3.484, 8.016, 10.556], [7.826, 8.878, 15.76], [2.823, 1.759, 9.694], [7.184, 9.766, 6.308], [5.627, 4.313, 5.68], [6.888, 3.154, 7.564], [0.614, 3.859, 12.431], [9.786, 10.264, 6.206], [10.114, 6.482, 6.584], [3.222, 9.884, 6.526], [6.782, 3.162, 5.936], [10.291, 8.696, 12.518], [2.868, 9.206, 12.826], [4.653, 4.762, 6.946], [9.652, 3.538, 6.22], [5.711, 6.076, 10.567], [0.943, 7.131, 10.716], [3.261, 10.345, 8.078], [5.404, 2.382, 9.973], [9.178, 8.272, 16.424], [2.406, 6.876, 10.116], [1.854, 9.961, 10.416], [10.078, 7.483, 11.509], [9.175, 4.836, 8.842], [6.327, 1.685, 5.446], [5.993, 0.391, 6.374], [7.374, 9.883, 10.661], [3.168, 9.432, 11.252], [0.166, 2.249, 6.079], [3.303, 5.57, 6.521], [1.76, 3.181, 14.632], [5.41, 5.811, 7.911], [2.508, 6.942, 6.938], [6.592, 1.451, 12.4], [4.126, 1.572, 10.63], [7.857, 8.701, 9.597], [2.224, 7.022, 8.531], [3.272, 8.268, 6.446], [9.987, 6.098, 8.176], [8.67, 9.215, 6.736], [1.891, 0.118, 5.905], [8.828, 7.76, 10.488], [4.352, 3.371, 7.782], [8.872, 0.553, 12.703], [10.084, 5.055, 5.774], [0.534, 0.724, 6.608], [9.907, 4.445, 10.204], [1.067, 7.062, 6.226], [1.087, 1.234, 12.708], [5.004, 4.329, 12.377], [8.748, 9.251, 8.358], [8.274, 3.358, 5.364], [9.363, 3.619, 7.804], [5.638, 2.512, 8.371], [3.82, 2.089, 12.115], [7.408, -0.001, 12.154], [4.403, 6.742, 12.801], [9.783, 4.551, 11.804], [4.597, 10.316, 5.806], [0.81, 0.624, 8.238], [6.348, 6.304, 9.111], [0.81, 2.616, 13.435], [4.541, 5.667, 11.592], [2.168, 0.381, 9.128], [7.698, 5.417, 9.106], [4.377, -0.034, 10.873], [9.665, 6.098, 12.288], [8.17, 2.35, 13.622], [8.333, 0.422, 19.081], [10.099, 1.79, 17.094], [2.235, 0.255, 23.004], [10.593, 3.772, 16.203], [1.494, 5.319, 16.146], [3.984, 6.654, 23.435], [3.984, 9.461, 23.376], [7.483, 9.462, 23.384], [7.486, 1.404, 23.434], [3.985, 4.211, 23.381], [10.451, 5.737, 19.553], [5.605, 9.189, 18.101], [4.053, 8.098, 19.875], [9.225, 4.258, 21.428], [2.318, 6.924, 18.37], [9.234, 6.979, 21.62], [9.234, 0.257, 23.006], [5.733, 9.506, 21.422], [2.858, 9.375, 17.196], [3.388, 7.331, 15.524], [5.619, 0.202, 19.328], [9.349, 4.051, 17.833], [2.235, 5.506, 23.008], [0.485, 8.398, 19.815], [7.491, 2.886, 19.807], [9.224, 9.506, 21.422], [0.594, -0.067, 15.071], [7.482, 4.213, 23.389], [5.734, 4.257, 21.427], [5.736, 0.256, 23.007], [7.109, 5.647, 19.286], [5.719, 7.19, 19.062], [4.093, 2.846, 19.808], [3.984, 1.402, 23.434], [0.485, 2.842, 21.908], [1.798, 5.479, 19.645], [5.829, 3.913, 19.113], [2.232, 4.253, 21.425], [8.811, 7.356, 17.751], [3.986, 8.091, 21.905], [2.235, 1.727, 21.616], [5.735, 6.978, 21.622], [2.232, 9.502, 21.421], [3.357, 5.698, 17.043], [9.154, 9.117, 19.256], [0.482, 9.461, 23.373], [0.486, 6.654, 23.434], [6.643, 3.35, 14.377], [5.087, 6.968, 17.154], [0.485, 8.091, 21.904], [5.302, 9.616, 15.347], [7.485, 2.847, 21.911], [9.231, 2.255, 18.966], [7.486, 6.655, 23.436], [3.985, 2.842, 21.908], [4.467, 5.46, 18.998], [5.98, 2.57, 16.166], [0.486, 1.402, 23.433], [9.233, 5.508, 23.011], [5.737, 1.729, 21.622], [7.421, 8.271, 19.82], [2.331, 9.058, 19.147], [5.736, 5.507, 23.012], [9.235, 1.73, 21.62], [0.484, 4.212, 23.379], [0.53, 2.602, 19.803], [2.382, 1.993, 19.012], [2.29, 1.659, 16.97], [2.235, 6.976, 21.618], [9.984, 2.46, 14.449], [7.484, 8.096, 21.908], [5.684, 1.585, 17.946], [7.233, 0.955, 15.24], [2.167, 4.082, 18.316], [3.103, 2.612, 15.653], [9.905, 9.482, 17.299], [9.63, 4.947, 15.071], [0.732, 0.342, 16.787], [6.654, 3.945, 17.304], [6.908, 9.514, 13.339], [10.192, 7.736, 15.357], [1.662, 6.57, 13.508], [0.438, 6.216, 14.795], [3.086, 7.552, 13.707], [8.519, 3.673, 12.261], [4.403, 8.659, 16.581], [4.196, 3.884, 16.42], [3.662, 0.29, 19.443], [10.635, 10.279, 13.253], [1.163, 0.251, 18.759], [4.504, 1.966, 14.7], [5.199, 2.698, 13.093], [8.851, 5.655, 18.666]]}, "run_times": ["melt and quench of 2 cells with the learned potential PET-MAD, 64 runs (166 atoms): 3,446 to 5,649 s each on 4 vCPUs (AMD EPYC).", "r²SCAN relaxation, 128 runs (166 atoms): 92 to 744 s each on 16 vCPUs (AMD EPYC, Intel Xeon).", "HSE06 single point, 4 runs (166 atoms): 446 to 1,304 s each on 16 vCPUs (AMD EPYC, Intel Xeon)."]}